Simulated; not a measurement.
{"what": "One O atom of 25 eV hits bare TiN(100), along the normal, as an ion from a plasma would", "aimed_at": "point 1 of an evenly scattered sequence", "series": "Other records change one of the energy, the projectile, the angle, the aim and the surface.", "method": "Born–Oppenheimer dynamics on r²SCAN forces from plane-wave PAW DFT in VASP, at a cutoff of 400 eV, with the PAW files Ti_sv_GW, N_GW_new and O_GW_new, the Γ point, Gaussian smearing of 0.2 eV and no dipole correction. Our script moved the atoms by velocity Verlet, with a varying time step. The slab was relaxed in r²SCAN, to forces of 0.03 eV/Å, and starts at rest, with no thermal or zero-point motion. The O arrives as a neutral atom with 25 eV far from the surface, and stands for an ion that has been neutralised on its way in. It starts 1.0 Å beyond a bond's length, without spin, which the metal would soon quench, and at the speed that gives the total energy of the spin-polarised atom far away. The atoms at the slab's back are on weak springs, with friction and a mass of at least 16 daltons, so that they take up the shock as a deep solid would. Atoms over 5.3 Å to the side of the first contact have a weaker friction, which takes up what would have spread sideways, unless the projectile has touched them or they're off their sites. Spin-polarised states are tried as atoms come loose, but only for H and for those with two or more unpaired electrons when free, and not always for fast ones, which can be taken out from 1 Å beyond a bond's length. If a trial's state is lower, and the atom or group that gains the moment is loose, that gets the difference back as motion, having been pulled back by too high a state. Otherwise the difference is lost. Whatever comes clear of the slab is taken out of the cell, and its energy is corrected for the rest of its way by calculating it and the slab apart. The run ends 60 fs after the last atom had 1 eV or was on its way out, or at a limit of time or steps. It goes on for up to 510 fs after the hardest collision while a halogen, or a projectile heavier than He, is driven in and most of the energy is potential, since it may then rebound. If a bond has changed, an atom other than H is over 2 Å from its place, or the slab has gained or lost an atom, it's then relaxed with its back held, which is a sudden quench.", "surface": "The slab was cut from the bulk crystal, with 4 atomic layers. The lowest 2 are held at the bulk's places. For this impact it was repeated sideways, to 2.5 times the area and thickened by 2.1 Å of its crystal. The cell is Ti₁₀₀N₁₀₀, over 178 Å², and 8.5 Å thick. Here only 40 atoms count as its back, and the rest are free.", "known_errors": "This is one trajectory, and no yield or mean. The first collision changes smoothly with the aim and the energy, but what leaves and what damage stays can change wholly with a shift of a few tenths of an Å, as a real surface's vibrations would bring. The surface is undamaged, where one under a plasma is soon disordered. The electrons stay in their ground state, so an ion's neutralisation energy and any heating of the electrons are left out. Along the part of its path that lies no more than 1 Å outside the slab, Lindhard and Scharff's formula puts the projectile's loss to them at 2.2 eV (9% of its energy), which is only a rough guide for so slow an atom. The usual cells' sizes and frictions were tested with the learned potential NEP89 and a ZBL repulsion, on 780 impacts of Ar at 25 to 75 eV on 13 surfaces, against cells of about 800 to 1,500 atoms, which for the amorphous ones were wider but no deeper. The projectile's fate was the same in 97%, and the energy that it kept differed by a mean 0.4% of the impact's. Where either cell lost an atom off its top, both lost as many in about 70%. The counts of broken bonds differed by 28% of their mean. This sort of impact hasn't been checked against measurements.", "depths": "Depths count down from the host's top, which is the highest atom of its own elements in the slab at rest, outside any loose molecule, and are negative above that. Bonds are judged by distance.", "first_atoms_near_the_line_of_flight_in_r²SCAN": [{"atom": "N", "depth_Å": 0.0, "off_the_line_by_Å": 1.08, "bonded_to": "5 Ti", "its_shortest_bond_Å": 2.12, "Bader_charge_e": -1.77}, {"atom": "Ti", "depth_Å": 0.18, "off_the_line_by_Å": 1.12, "bonded_to": "5 N", "its_shortest_bond_Å": 1.99, "Bader_charge_e": 1.83}, {"atom": "Ti", "depth_Å": 2.18, "off_the_line_by_Å": 1.08, "bonded_to": "6 N", "its_shortest_bond_Å": 2.11, "Bader_charge_e": 1.76}, {"atom": "N", "depth_Å": 2.16, "off_the_line_by_Å": 1.12, "bonded_to": "6 Ti", "its_shortest_bond_Å": 1.99, "Bader_charge_e": -1.83}], "outcome_in_r²SCAN": "The O stays, and once relaxed lies level with the host's top, bonded to 5 Ti (2.17 to 2.21 Å). Nothing leaves within 252 fs. Once relaxed, atoms of the slab that have moved by over 1 Å: 2 N (the deepest began level with the host's top), of which 1 took a like atom's place. The furthest move is 3.94 Å. Bonds between its remaining atoms that are broken: 8 Ti–N. New ones: 5 Ti–N and 1 N–N (1.40 to 2.18 Å).", "the_trajectory_in_r²SCAN": {"fs": 252, "steps": 159, "the_projectile's_greatest_depth_Å": 1.23, "its_closest_approaches_Å": {"N": 1.12, "Ti": 1.31}, "greatest_kinetic_energy_of_one_of_the_slab's_atoms_eV": {"Ti": {"in_the_trajectory": 5.27, "from_a_head-on_collision_of_two_free_atoms": 18.78}, "N": {"in_the_trajectory": 5.77, "from_a_head-on_collision_of_two_free_atoms": 24.89}}, "where_the_energy_is_at_the_end_eV": {"the_motion_of_all_that_left": 0.0, "the_motion_of_all_that_stayed": 9.37, "potential_energy": 6.77, "taken_up_by_friction": 8.41, "lost_by_the_total's_error": 0.44}, "some_steps": {"columns": ["fs", "the projectile's depth, Å", "its kinetic energy, eV", "its nearest atom, Å", "the slab's kinetic energy, eV", "the potential energy, eV"], "rows": [[0.5, -2.81, 25.43, "N 3.01", 0.0, -0.42], [4.1, -2.18, 26.47, "N 2.44", 0.03, -1.49], [7.6, -1.55, 27.72, "N 1.92", 0.15, -2.87], [11.0, -0.92, 25.2, "N 1.49", 0.27, -0.47], [14.1, -0.44, 15.93, "N 1.24", 1.29, 7.84], [15.3, -0.3, 14.13, "N 1.18", 2.78, 8.13], [20.8, 0.21, 10.93, "N 1.26", 11.51, 2.5], [27.2, 0.74, 5.96, "Ti 1.56", 11.3, 7.7], [72.9, 0.81, 0.21, "Ti 1.83", 9.16, 14.96], [120.7, -0.22, 1.63, "Ti 1.74", 11.9, 8.86], [186.1, -0.19, 1.18, "Ti 1.81", 10.64, 7.65], [235.2, 0.21, 0.33, "Ti 1.82", 8.4, 8.18]]}}, "the_hardest_collision": {"about": "The step with the greatest force on the projectile, before anything had left. Its potential energy counts from the slab at rest and the projectile far away, and is a single point in each method on r²SCAN's structures. ", "fs": 14.1, "depth_Å": -0.44, "nearest_atom": "N", "distance_Å": 1.24, "r²SCAN_force_eV_per_Å": 41.1, "the_projectile's_kinetic_energy_eV": 15.93, "potential_energy_eV": {"r²SCAN": 7.84, "r²SCAN+rVV10": 7.72, "PBEsol": 6.77, "RPBE": 8.43}, "the_methods'_spread": "1.66 eV, which is 7% of the impact's energy"}, "afterwards": {"about": "The slab was relaxed in r²SCAN to forces of 0.04 eV/Å, which can leave a few tenths of an eV of strain. The lasting energy is that of this slab over the untouched slab's and the free projectile's. The other methods' are single points on r²SCAN's structures. One k-point couples the damage to its periodic images, so each method's value includes +0.05 eV, by which a shifted 2×2 mesh changes r²SCAN's on the same structures.", "lasting_energy_eV (negative is downhill)": {"r²SCAN": -3.63, "r²SCAN+rVV10": -3.72, "PBEsol": -4.31, "RPBE": -3.31}, "methods_on_its_sign": "they agree", "starting_places_with_no_like_atom_within_1_Å": "1 N", "the_projectile's_place": "-1.03 -0.31 -0.03", "the_furthest_moves_of_over_1_Å": ["N from -3.15 -2.43 0.00 to -5.83 -5.09 1.12", "N from -1.04 -0.31 0.00 to -3.11 -2.39 0.00"]}, "starting_structure": {"about": "36 atoms at and beneath the first contact, relaxed in r²SCAN. All places are in Cartesian Å, with x and y from the aim, and z from the host's top. The line of flight crosses x = y = 0 at z = 1.98.", "cell": [[12.673, 4.224, 0.0], [-4.224, 12.673, 0.0], [0.0, 0.0, 22.5]], "atoms": ["N -1.04 -0.31 0.00", "N 1.08 1.80 0.00", "N 1.08 -2.43 0.00", "N 3.19 -0.31 0.00", "N -3.15 1.80 0.00", "N -3.15 -2.43 0.00", "N -1.04 3.91 0.00", "N -1.04 -4.54 0.00", "Ti 1.08 -0.31 -0.18", "Ti -1.04 1.80 -0.18", "Ti -1.04 -2.43 -0.18", "Ti -3.15 -0.31 -0.18", "Ti 3.19 1.80 -0.18", "Ti 3.19 -2.43 -0.18", "Ti 1.08 3.91 -0.18", "Ti 1.08 -4.54 -0.18", "N 1.08 -0.31 -2.16", "N -1.04 1.80 -2.16", "N -1.04 -2.43 -2.16", "N -3.15 -0.31 -2.16", "N 3.19 1.80 -2.16", "N 3.19 -2.43 -2.16", "N 1.08 3.91 -2.16", "Ti -1.04 -0.31 -2.18", "Ti 1.08 1.80 -2.18", "Ti 1.08 -2.43 -2.18", "Ti 3.19 -0.31 -2.18", "Ti -3.15 1.80 -2.18", "Ti -3.15 -2.43 -2.18", "Ti -1.04 3.91 -2.18", "Ti 1.08 -0.31 -4.26", "Ti -1.04 1.80 -4.26", "Ti -1.04 -2.43 -4.26", "N -1.04 -0.31 -4.28", "N 1.08 1.80 -4.28", "N 1.08 -2.43 -4.28"]}, "run_times": ["r²SCAN relaxation in VASP, 2 runs (200 atoms): 3,911 to 8,617 s each on 32 vCPUs (AMD EPYC).", "single points of a free atom or molecule in VASP, in several spin states (r²SCAN) (1 atoms): 85 s on 16 vCPUs (AMD EPYC).", "a leg of a r²SCAN trajectory in VASP, 9 runs (201 atoms): 3,717 to 16,389 s each on 32 vCPUs (AMD EPYC, Intel Xeon).", "r²SCAN relaxation in VASP, after an impact (201 atoms): 4,129 s on 32 vCPUs (AMD EPYC).", "single points in VASP (r²SCAN, r²SCAN+rVV10, PBEsol, RPBE), 3 runs (200 to 201 atoms): 1,528 to 2,329 s each on 32 vCPUs (AMD EPYC).", "single points of a free atom or molecule in VASP, in several spin states (r²SCAN, r²SCAN+rVV10, PBEsol, RPBE) (1 atoms): 234 s on 16 vCPUs (AMD EPYC).", "single point in VASP (r²SCAN), 2 runs (200 to 201 atoms): 5,166 to 5,441 s each on 32 vCPUs (AMD EPYC, Intel Xeon).", "r²SCAN single point in VASP, with Bader's charges by critic2 (200 atoms): 1,158 s on 32 vCPUs (AMD EPYC)."]}